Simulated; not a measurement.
{"stack_from_the_bottom_up": "IrAl(110) | WSi2(110)", "subject": "The electrical resistance and the adhesion of a clean, sharp join of two conductors, as at the floor of a via in a chip's wiring.", "series": ["Sharp joins with IrAl(110) (what changes is the other conductor, and with it the match of the lattices)", "Sharp joins with WSi2(110) (what changes is the other conductor, and with it the match of the lattices)"], "method": {"structure": "Plane-wave PAW r²SCAN in our DFT code, at 0 K, with a smooth cutoff centred on 570 eV and no spin–orbit coupling. The slab has 230 atoms and 141 Å², with vacuum beyond it and a dipole correction. Its crystals share one plane lattice, at which each bulk was relaxed along the normal. Each lead's outer planes keep that bulk's spacing, and the upper ones move as one block. The rest was relaxed with 6 k-points in the plane and 0.2 eV of Gaussian smearing, without spin.", "search": "The learned potentials PET-MAD-XS and PET-MAD proposed forms, in 360 relaxations and short anneals. Those varied each crystal's translation and twin, and the number of each lead's atoms at its face (by whole formula units), which come from or go to its bulk. 2 of 2 independent searches ended within 0.01 J/m² of PET-MAD's lowest. r²SCAN relaxed 7 forms, and the lowest that kept both leads' crystals whole is given. The faces, their terminations and orientation, and the repeat were chosen, and not searched. The interfaces were kept sharp, so mixing and reaction weren't tried.", "resistance": "Landauer transmission at zero bias between two semi-infinite perfect crystals, from plane-wave PAW DFT in our DFT code, in r²SCAN, PBEsol, LAK (the meta-GGA of Lebeda, Aschebrock and Kümmel) and PBEsol+SOC (with spin–orbit coupling), all on one structure. The junction's potential comes from a slab of 460 atoms, with about 15 Å or more of each crystal, k-points that span 38 Å or more, a Gaussian smearing of 0.1 eV and no search for lower electronic states. Each crystal's potential comes from a bulk run of its own. The plane waves fade out smoothly around 570 eV in r²SCAN, 330 eV in PBEsol, 570 eV in LAK and 330 eV in PBEsol+SOC. The conductance per area, G, is averaged over the electrons' energies at 300 K, with the atoms at rest, and is summed over 32 inequivalent k-points in r²SCAN, on a fixed mesh of 10×6. With G₁ and G₂ the perfect crystals' ballistic conductances, the specific resistance is 1/G − (1/G₁ + 1/G₂)/2, a formula that takes the arriving electrons' directions to be randomised. 1 fΩ m² is 10⁻¹⁵ Ω m².", "adhesion": "The work of adhesion parts two materials. A bare lead is left with a perfect, pure face, for which any atoms come from or go to its bulk. Each half keeps the stack's plane lattice, and was shaken and relaxed by r²SCAN, with no search for reconstructions. The energies are single points with 14 k-points and 0.15 eV of smearing, extrapolated to none, each with a search for lower electronic states, which tries other magnetic orders in r²SCAN only. PBEsol and RPBE use r²SCAN's structures, scaled evenly to their own mean volume of the two leads."}, "checks_and_errors": {"resistance": "This method missed its lab check. On sharp joins of 27 pairs of elemental metals, the main method differed from the resistances measured in cold, mostly sputtered multilayers by a factor of 1.8 on average, with 16 too high, and several off by over threefold. A magnet counted by a quarter of the sum of its two spins' resistances. Without the 4 pairs that mix most in those samples the mean factor was 1.6. Where two pairs' measurements differ by over 75%, it ordered them rightly 83% of the time. Through a layer of h-BN it was many orders of magnitude under the one measurement, whose transferred sheet may not have been in clean contact. We found no usable measurement for a conducting liner, a residue or a compound's join. As a second code, SIESTA with TBtrans repeated 88 of our smaller junctions in PBEsol, on the same structures and by the same formula. Of those, 53 had a liner or residue, and 81 were drawn at random. It gave no result on 2 more. It hadn't finished 2 more. Our DFT code's whole resistance differed from SIESTA's by a median 1.9%, and by at most 17%.", "adhesion": "Works of adhesion missed our lab check, on 12 similar pairs, nearly all with Cu. Clean cells at 0 K differed from the measurements, most of which were made hot, by 99% of their size on average (10 too high).", "our_tests_of_these_stacks": "In 12 stacks, longer leads with refined k-points moved the resistance by under 4%, but by 9% through graphene. In eight, denser k-points moved the work by under 1%. Relaxing 4 Å more of each lead moved the work by up to 3%, and the resistance by up to 4% in six joins and by 5, 9 and 21% through three crystalline films. In 12 joins drawn at random, a search of twice the effort from another seed found a form over 0.01 J/m² lower once, by 0.02 J/m². Another orientation can change both values far more. ", "limits": "A real join is often rough, mixed or contaminated. A small repeat has no widely spaced misfit dislocations, and fixes the crystals' orientation and strain."}, "layers_in_r²SCAN": {"lower IrAl": {"crystal": "CsCl type", "surface_cells": 11, "principal_strains_in_the_plane_percent": [1.9, -1.0], "strain_along_the_normal_percent": -0.3}, "upper WSi2": {"crystal": "C11b", "surface_cells": 8, "principal_strains_in_the_plane_percent": [1.0, -1.8], "strain_along_the_normal_percent": 0.2, "least_angle_between_its_closest_rows_and_those_of_the_crystal_below_deg": 13}, "atoms_added_to_the_lower_and_the_upper_lead's_perfect_face": [0, 0]}, "resistance": {"by_method": {"r²SCAN": {"specific_resistance_fOhm_m2": 21.8, "conductance_per_fOhm_m2": 0.03667, "perfect_crystal's_ballistic_conductance_per_fOhm_m2": {"lower IrAl": 0.32, "upper WSi2": 0.129}, "percent_of_channels_reflected": {"lower IrAl": 88.5, "upper WSi2": 71.6}, "percent_that_must_reflect_for_want_of_a_channel_at_the_same_wavevector_of_this_cell": {"lower IrAl": 59.0, "upper WSi2": 0.0}, "change_in_the_resistance_on_every_other_k_point_percent": -1.8}, "PBEsol": {"specific_resistance_fOhm_m2": 20.1, "conductance_per_fOhm_m2": 0.03952, "perfect_crystal's_ballistic_conductance_per_fOhm_m2": {"lower IrAl": 0.336, "upper WSi2": 0.135}, "percent_of_channels_reflected": {"lower IrAl": 88.2, "upper WSi2": 70.6}, "percent_that_must_reflect_for_want_of_a_channel_at_the_same_wavevector_of_this_cell": {"lower IrAl": 60.0, "upper WSi2": 1.0}, "change_in_the_resistance_on_every_other_k_point_percent": 0.1}, "LAK": {"specific_resistance_fOhm_m2": 24.9, "conductance_per_fOhm_m2": 0.03273, "perfect_crystal's_ballistic_conductance_per_fOhm_m2": {"lower IrAl": 0.29, "upper WSi2": 0.126}, "percent_of_channels_reflected": {"lower IrAl": 88.7, "upper WSi2": 74.0}, "percent_that_must_reflect_for_want_of_a_channel_at_the_same_wavevector_of_this_cell": {"lower IrAl": 56.0, "upper WSi2": 0.0}, "change_in_the_resistance_on_every_other_k_point_percent": -1.7}, "PBEsol+SOC": {"specific_resistance_fOhm_m2": 20.4, "conductance_per_fOhm_m2": 0.03853, "perfect_crystal's_ballistic_conductance_per_fOhm_m2": {"lower IrAl": 0.313, "upper WSi2": 0.128}, "percent_of_channels_reflected": {"lower IrAl": 87.7, "upper WSi2": 69.8}, "percent_that_must_reflect_for_want_of_a_channel_at_the_same_wavevector_of_this_cell": {"lower IrAl": 59.0, "upper WSi2": 0.0}, "change_in_the_resistance_on_every_other_k_point_percent": 2.9}}, "range_across_methods_as_percent_of_their_mean": 21.9, "what_it_adds_to_a_via_of_10_by_10_nm_in_r²SCAN_ohm": 218, "specific_resistance_if_the_join_scattered_every_electron_at_random_from_r²SCAN's_leads_fOhm_m2": 5.44}, "adhesion": {"lower IrAl | upper WSi2": {"work_of_adhesion_J_m2": {"r²SCAN": 3.01, "PBEsol": 3.28, "RPBE": 2.54}, "work_functions_of_the_parted_faces_in_r²SCAN_eV": {"lower half": 5.11, "upper half": 4.23}}}, "with_copper_for_comparison": {"Cu(111) | IrAl(110)": {"specific_resistance_fOhm_m2": {"r²SCAN": 5.2, "PBEsol": 4.75, "LAK": 6.27, "PBEsol+SOC": 5.09}, "work_of_adhesion_J_m2": {"r²SCAN": 3.13, "PBEsol": 3.31, "RPBE": 2.43}}, "Cu(111) | WSi2(110)": {"specific_resistance_fOhm_m2": {"r²SCAN": 11.6, "PBEsol": 10.9, "LAK": 11.8, "PBEsol+SOC": 11.1}, "work_of_adhesion_J_m2": {"r²SCAN": 3.0, "PBEsol": 3.28, "RPBE": 2.36}}}, "bonds_and_charges_in_r²SCAN": {"lower IrAl | upper WSi2": {"spacing_of_the_two_first_layers_A": 2.34, "their_ranges_of_heights_A": [0.52, 0.33], "pairs_of_the_two_materials": {"Al-Si": {"shortest_A": 2.55, "within_2.78_A": {"per_nm2": 7.1, "mean_A": 2.61}}, "Al-W": {"shortest_A": 2.55, "within_3.19_A": {"per_nm2": 7.8, "mean_A": 2.88}}, "Ir-Si": {"shortest_A": 2.42, "within_3.02_A": {"per_nm2": 11.4, "mean_A": 2.61}}, "Ir-W": {"shortest_A": 2.48, "within_3.43_A": {"per_nm2": 9.2, "mean_A": 2.96}}}, "atoms_at_the_interface": {"lower IrAl": {"Al": {"atoms": 11, "mean_bader_charge_e": 2.2}, "Ir": {"atoms": 11, "mean_bader_charge_e": -2.21}}, "upper WSi2": {"W": {"atoms": 8, "mean_bader_charge_e": -0.01}, "Si": {"atoms": 16, "mean_bader_charge_e": 0.01}}}}, "the leads' deeper relaxed planes": {"lower IrAl": {"Al": {"atoms": 22, "mean_bader_charge_e": 2.32}, "Ir": {"atoms": 22, "mean_bader_charge_e": -2.31}}, "upper WSi2": {"W": {"atoms": 16, "mean_bader_charge_e": 0.1}, "Si": {"atoms": 32, "mean_bader_charge_e": -0.04}}}, "net_bader_charge_e_per_nm2": {"lower IrAl": -0.2, "upper WSi2": 0.2}}, "notes": ["In r²SCAN, PBEsol, LAK and PBEsol+SOC: a crystal has few channels. "], "structure": {"about": "The relaxed slab. Its first 44 atoms and its next 48 are perfect crystal, which the lower and the upper lead continue.", "cell_A": [[9.005, 0.0, 0.0], [0.5536, 15.6124, 0.0], [0.0, 0.0, 33.0]], "atoms_A": [["Al", 2.481, 0.71, 8.611], ["Al", 7.078, 14.903, 8.611], ["Al", 2.115, 13.483, 8.611], ["Al", 6.158, 12.064, 8.611], ["Al", 1.196, 10.645, 8.611], ["Al", 5.239, 9.226, 8.611], ["Al", 0.277, 7.806, 8.611], ["Al", 4.32, 6.387, 8.611], ["Al", 8.363, 4.968, 8.611], ["Al", 3.4, 3.548, 8.611], ["Al", 7.443, 2.129, 8.611], ["Ir", 0.919, 2.839, 8.611], ["Ir", 4.962, 1.419, 8.611], ["Ir", 0.0, 0.0, 8.611], ["Ir", 4.596, 14.193, 8.611], ["Ir", 8.639, 12.774, 8.611], ["Ir", 3.677, 11.355, 8.611], ["Ir", 7.72, 9.935, 8.611], ["Ir", 2.758, 8.516, 8.611], ["Ir", 6.801, 7.097, 8.611], ["Ir", 1.839, 5.677, 8.611], ["Ir", 5.881, 4.258, 8.611], ["Al", 0.46, 1.419, 6.5], ["Al", 4.502, 0.0, 6.5], ["Al", 9.099, 14.193, 6.5], ["Al", 4.137, 12.774, 6.5], ["Al", 8.18, 11.355, 6.5], ["Al", 3.218, 9.935, 6.5], ["Al", 7.26, 8.516, 6.5], ["Al", 2.298, 7.097, 6.5], ["Al", 6.341, 5.677, 6.5], ["Al", 1.379, 4.258, 6.5], ["Al", 5.422, 2.839, 6.5], ["Ir", 7.903, 3.548, 6.5], ["Ir", 2.941, 2.129, 6.5], ["Ir", 6.984, 0.71, 6.5], ["Ir", 2.575, 14.903, 6.5], ["Ir", 6.618, 13.483, 6.5], ["Ir", 1.656, 12.064, 6.5], ["Ir", 5.699, 10.645, 6.5], ["Ir", 0.736, 9.226, 6.5], ["Ir", 4.779, 7.806, 6.5], ["Ir", 8.822, 6.387, 6.5], ["Ir", 3.86, 4.968, 6.5], ["W", 3.319, 15.436, 24.122], ["W", 0.929, 11.533, 24.122], ["W", 7.545, 7.63, 24.122], ["W", 5.155, 3.727, 24.122], ["W", 0.652, 3.727, 24.122], ["W", 7.821, 15.436, 24.122], ["W", 5.432, 11.533, 24.122], ["W", 3.042, 7.63, 24.122], ["Si", 1.032, 14.131, 24.122], ["Si", 7.647, 10.228, 24.122], ["Si", 5.257, 6.325, 24.122], ["Si", 2.868, 2.422, 24.122], ["Si", 7.37, 2.422, 24.122], ["Si", 5.534, 14.131, 24.122], ["Si", 3.145, 10.228, 24.122], ["Si", 0.755, 6.325, 24.122], ["Si", 0.55, 1.128, 24.122], ["Si", 7.719, 12.838, 24.122], ["Si", 5.329, 8.934, 24.122], ["Si", 2.94, 5.031, 24.122], ["Si", 7.442, 5.031, 24.122], ["Si", 5.052, 1.128, 24.122], ["Si", 3.216, 12.838, 24.122], ["Si", 0.827, 8.934, 24.122], ["W", 2.124, 13.485, 26.398], ["W", 8.739, 9.581, 26.398], ["W", 6.35, 5.678, 26.398], ["W", 3.96, 1.775, 26.398], ["W", 8.463, 1.775, 26.398], ["W", 6.627, 13.485, 26.398], ["W", 4.237, 9.581, 26.398], ["W", 1.847, 5.678, 26.398], ["Si", 8.842, 12.18, 26.398], ["Si", 6.452, 8.277, 26.398], ["Si", 4.063, 4.374, 26.398], ["Si", 1.673, 0.471, 26.398], ["Si", 6.176, 0.471, 26.398], ["Si", 4.339, 12.18, 26.398], ["Si", 1.95, 8.277, 26.398], ["Si", 8.565, 4.374, 26.398], ["Si", 8.914, 14.789, 26.398], ["Si", 6.524, 10.886, 26.398], ["Si", 4.134, 6.983, 26.398], ["Si", 1.745, 3.08, 26.398], ["Si", 6.247, 3.08, 26.398], ["Si", 4.411, 14.789, 26.398], ["Si", 2.022, 10.886, 26.398], ["Si", 8.637, 6.983, 26.398], ["Al", 9.175, 14.105, 14.924], ["Al", 4.061, 12.862, 14.925], ["Al", 8.118, 11.273, 14.977], ["Al", 3.22, 9.885, 14.955], ["Al", 7.42, 8.589, 15.006], ["Al", 2.321, 7.08, 14.909], ["Al", 6.343, 5.676, 14.716], ["Al", 1.362, 4.274, 14.91], ["Al", 5.269, 2.764, 15.006], ["Al", 0.463, 1.467, 14.955], ["Al", 4.566, 0.081, 14.978], ["Ir", 7.105, 0.565, 15.028], ["Ir", 2.692, 14.994, 14.976], ["Ir", 6.618, 13.482, 14.788], ["Ir", 1.537, 11.971, 14.981], ["Ir", 5.583, 10.788, 15.025], ["Ir", 0.815, 9.118, 14.816], ["Ir", 5.06, 7.824, 15.233], ["Ir", 8.821, 6.305, 14.965], ["Ir", 3.866, 5.047, 14.962], ["Ir", 7.631, 3.529, 15.231], ["Ir", 2.868, 2.236, 14.817], ["Al", 7.113, 14.927, 12.812], ["Al", 2.116, 13.482, 12.876], ["Al", 6.123, 12.039, 12.811], ["Al", 1.176, 10.637, 12.824], ["Al", 5.225, 9.239, 12.932], ["Al", 0.283, 7.774, 12.824], ["Al", 4.338, 6.451, 12.871], ["Al", 8.347, 4.904, 12.87], ["Al", 3.397, 3.58, 12.824], ["Al", 7.459, 2.114, 12.932], ["Al", 2.503, 0.717, 12.823], ["Ir", 4.997, 1.407, 12.812], ["Ir", 0.042, 0.006, 12.821], ["Ir", 4.595, 14.207, 12.783], ["Ir", 8.641, 12.759, 12.783], ["Ir", 3.637, 11.348, 12.822], ["Ir", 7.687, 9.947, 12.812], ["Ir", 2.782, 8.497, 12.794], ["Ir", 6.821, 7.127, 12.825], ["Ir", 1.84, 5.677, 12.799], ["Ir", 5.864, 4.226, 12.825], ["Ir", 0.898, 2.857, 12.795], ["Al", 4.511, -0.002, 10.694], ["Al", 9.108, 14.193, 10.706], ["Al", 4.128, 12.774, 10.706], ["Al", 8.172, 11.356, 10.694], ["Al", 3.212, 9.937, 10.702], ["Al", 7.254, 8.525, 10.692], ["Al", 2.304, 7.098, 10.69], ["Al", 6.342, 5.677, 10.712], ["Al", 1.375, 4.256, 10.69], ["Al", 5.43, 2.829, 10.692], ["Al", 0.465, 1.417, 10.702], ["Ir", 2.958, 2.131, 10.718], ["Ir", 7.0, 0.711, 10.724], ["Ir", 2.575, 14.907, 10.717], ["Ir", 6.618, 13.483, 10.716], ["Ir", 1.656, 12.06, 10.717], ["Ir", 5.683, 10.643, 10.724], ["Ir", 0.72, 9.223, 10.718], ["Ir", 4.793, 7.81, 10.739], ["Ir", 8.817, 6.383, 10.732], ["Ir", 3.866, 4.971, 10.732], ["Ir", 7.891, 3.544, 10.739], ["W", 6.349, 5.68, 17.267], ["W", 3.977, 1.783, 17.414], ["W", 2.126, 13.486, 17.359], ["W", 8.719, 9.576, 17.414], ["W", 4.246, 9.581, 17.425], ["W", 1.845, 5.679, 17.247], ["W", 8.45, 1.776, 17.426], ["W", 6.629, 13.49, 17.271], ["Si", 4.023, 4.311, 17.288], ["Si", 1.642, 0.467, 17.186], ["Si", 8.894, 12.198, 17.294], ["Si", 6.43, 8.323, 17.338], ["Si", 1.906, 8.39, 17.094], ["Si", 8.632, 4.385, 17.292], ["Si", 6.157, 0.538, 17.255], ["Si", 4.312, 12.106, 17.399], ["Si", 4.063, 6.971, 17.293], ["Si", 1.785, 2.968, 17.095], ["Si", 8.942, 14.864, 17.403], ["Si", 6.539, 10.821, 17.252], ["Si", 2.052, 10.891, 17.19], ["Si", 8.674, 7.049, 17.289], ["Si", 6.266, 3.034, 17.337], ["Si", 4.361, 14.774, 17.299], ["W", 5.164, 3.741, 19.58], ["W", 3.333, 15.441, 19.59], ["W", 0.915, 11.53, 19.589], ["W", 7.534, 7.618, 19.581], ["W", 3.033, 7.61, 19.593], ["W", 0.66, 3.748, 19.593], ["W", 7.817, 15.43, 19.598], ["W", 5.436, 11.541, 19.596], ["Si", 2.855, 2.425, 19.556], ["Si", 1.044, 14.132, 19.582], ["Si", 7.63, 10.233, 19.592], ["Si", 5.248, 6.33, 19.539], ["Si", 0.763, 6.336, 19.545], ["Si", 7.377, 2.431, 19.597], ["Si", 5.535, 14.136, 19.566], ["Si", 3.114, 10.214, 19.573], ["Si", 2.93, 5.022, 19.545], ["Si", 0.58, 1.145, 19.573], ["Si", 7.719, 12.836, 19.565], ["Si", 5.321, 8.928, 19.597], ["Si", 0.837, 8.933, 19.555], ["Si", 7.45, 5.029, 19.539], ["Si", 5.068, 1.126, 19.593], ["Si", 3.205, 12.839, 19.582], ["W", 3.959, 1.78, 21.858], ["W", 2.124, 13.485, 21.861], ["W", 8.74, 9.578, 21.858], ["W", 6.349, 5.679, 21.856], ["W", 1.847, 5.679, 21.852], ["W", 8.463, 1.771, 21.859], ["W", 6.626, 13.485, 21.866], ["W", 4.236, 9.587, 21.859], ["Si", 1.675, 0.474, 21.853], ["Si", 8.836, 12.179, 21.84], ["Si", 6.449, 8.273, 21.85], ["Si", 4.06, 4.38, 21.84], ["Si", 8.565, 4.377, 21.83], ["Si", 6.172, 0.472, 21.86], ["Si", 4.336, 12.184, 21.846], ["Si", 1.944, 8.276, 21.847], ["Si", 1.749, 3.082, 21.847], ["Si", 8.918, 14.786, 21.846], ["Si", 6.527, 10.886, 21.86], ["Si", 4.133, 6.98, 21.83], ["Si", 8.639, 6.978, 21.839], ["Si", 6.25, 3.085, 21.85], ["Si", 4.416, 14.791, 21.841], ["Si", 2.019, 10.883, 21.853]]}, "run_times": ["r²SCAN relaxation of a bulk crystal, in our DFT code, 2 runs (2 to 3 atoms): 9 to 20 s each on 16 vCPUs (AMD EPYC, AMD EPYC 9755).", "r²SCAN relaxation of the bulk crystals on their common plane lattice, in our DFT code (2 atoms): 73 s on 16 vCPUs (Intel Xeon).", "search for the stack's forms with the learned potentials PET-MAD-XS and PET-MAD, 2 runs (230 atoms): 1,219 to 1,451 s each on 16 vCPUs (AMD EPYC).", "r²SCAN relaxation of the stack, in our DFT code, 7 runs (227 to 230 atoms): 559 to 4,662 s each on 32 vCPUs (AMD EPYC, Intel Xeon).", "r²SCAN single point of a strained bulk crystal, in our DFT code, 2 runs (2 to 3 atoms): 63 to 101 s each on 16 vCPUs (AMD EPYC, Intel Xeon).", "r²SCAN single point, in our DFT code, 3 runs (110 to 230 atoms): 49 to 116 s each on one H100.", "r²SCAN relaxation of one of the parted halves, in our DFT code, 2 runs (110 to 120 atoms): 12 to 18 s each on one H100.", "PBEsol relaxation of a bulk crystal, in our DFT code, 2 runs (2 to 3 atoms): 18 to 21 s each on 16 vCPUs (AMD EPYC, Intel Xeon).", "PBEsol single point, in our DFT code, 3 runs (110 to 230 atoms): 26 to 49 s each on one H100.", "RPBE relaxation of a bulk crystal, in our DFT code, 2 runs (2 to 3 atoms): 15 to 19 s each on 16 vCPUs (AMD EPYC).", "RPBE single point, in our DFT code, 3 runs (110 to 230 atoms): 30 to 57 s each on one H100.", "r²SCAN transmission in our DFT code (460 atoms): 545 s on one H100.", "PBEsol transmission in our DFT code (460 atoms): 229 s on one H100.", "LAK transmission in our DFT code (460 atoms): 523 s on one H100.", "PBEsol+SOC transmission in our DFT code (460 atoms): 1,022 s on one H100."]}